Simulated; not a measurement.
{"formula": "Y5SiS5", "space_group": "C2/m", "property": "orbital make-up of the electronic states", "method": {"name": "r²SCAN, with Löwdin's projections of the states", "program": "our DFT code", "known_error": "In our tests on 61 crystals, our DFT code and VASP agreed within 0.05 eV on a centre and 1 point on a share nine times in ten, but another choice of orbitals often changes a share by 10 to 60% of itself, and typically moves a centre by 0.1 eV, or by 0.3 for an early metal's d and 0.7 for a metal's p."}, "notes": ["Our DFT code projects the states on free atoms' orbitals, made orthogonal by Löwdin's method, and our own script averages over energy, so counts and shares are approximate.", "A shell's centre is the mean energy of the middle 80% of its filled states, over all its element's atoms, and its marks are the means around their 10% and 90% points. Its count includes its share of the bonds, so a formally empty shell has one too.", "Energies are from the Fermi level, and states are counted down to −17 eV. A shell may have gaps between its marks, so its centre is a mean and needn't be a level. Weight in a distant band can pull a mark far out, and the centre too.", "Densities of states are of both spins, and are converged to about 5%, except beside narrow peaks and in dips. Those at the Fermi level are averaged over about 0.1 eV, so beside a steep edge they take in its tail.", "The rest of the states lies in shells that aren't named, such as most elements' outer s, or in no orbital, as between the atoms. Most metals' empty p shells aren't projected on, so their neighbours' counts and shares take in part of that weight.", "The d shell of Y is wide enough to take in part of the neighbours' states, so its weight in the filled states and at the Fermi level can be too high."], "structure": {"cell": {"a": 12.565, "b": 5.574, "c": 7.925, "beta": 108.39}, "sites": [["Y", "2a", 0, 0, 0], ["Y", "4i", 0.3356, 0, 0.6643], ["Y", "4i", 0.3401, 0, 0.1753], ["Si", "2b", 0, 0.5, 0], ["S", "2d", 0, 0.5, 0.5], ["S", "4i", 0.1722, 0, 0.333], ["S", "4i", 0.173, 0, 0.8418]], "relaxed_in": "r²SCAN", "starting_structure": "a calculated one from the Alexandria database"}, "values": {"filled_shells": {"Y 4d": {"electrons_per_atom": 1.9, "centre_eV": null, "lower_mark_eV": null, "upper_mark_eV": -1.1}, "Si 3p": {"electrons_per_atom": 3.3, "centre_eV": -1.93, "lower_mark_eV": -3.7, "upper_mark_eV": -1.4}, "S 3p": {"electrons_per_atom": 4.7, "centre_eV": -4.27, "lower_mark_eV": -5.3, "upper_mark_eV": -3.0}}, "states_at_the_fermi_level_per_eV_per_atom": 0.19, "mean_states_per_eV_per_atom_in_ranges_from_the_fermi_level": {"−1.5 to 0 eV": 0.12, "−0.3 to 0 eV": 0.17, "0 to 0.3 eV": 0.23, "0 to 1.5 eV": 0.32}, "shares_at_the_fermi_level_percent": {"Y 4d": 82, "S 3p": 8, "Si 3p": 4, "the rest": 5}, "states_at_the_fermi_level_per_eV_per_atom_of_its_element": {"Y 4d": 0.34, "Si 3p": 0.092, "S 3p": 0.033}}, "ground_state": {"method": "r²SCAN", "program": "our DFT code", "energy_above_hull_meV_per_atom": 0, "magnetic_order": "none"}, "notes_on_the_results": {"notes": ["Part of Y 4d lies far down, among the s bands, which pull its lower mark down to −10.7 eV, and can pull its centre too, which comes out at −3.99 eV, so neither is given as a value.", "Within 1.5 eV of the Fermi level the density of states, per eV and atom and averaged over about 0.1 eV, is highest (0.50) at the upper end of that range. Unaveraged, it is under 0.002, as in a gap or a very light band, from about −1.04 to −0.79 eV."]}, "run_times": {"this_property": ["Our DFT code, r²SCAN single point with density of states (11 atoms, 245 k-points, 1,521-point k-mesh for the density of states): 42 s on 16 vCPUs (AMD EPYC)."]}}